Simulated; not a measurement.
{"formula": "In2GeSe", "space_group": "I-42d", "property": "point defect", "of": {"defect": "Tb on In's site"}, "method": {"name": "HSE06 supercell at one k-point, with the atoms held where r²SCAN+rVV10 left them after a search in PBEsol, and corrected for its size, with the 4f electrons of Tb held in the core, as many as Tb³⁺ has", "program": "VASP 6.6.1, with our DFT code for the band gap and the permittivities, our DFT code for the step to the valence-band top, and pydefect 0.10.1 for the correction", "known_error": "This sort of defect wasn't checked systematically, but donors' levels deeper than 0.1 eV were 0.3 eV from measured ones on average, and anion vacancies' 0.5 eV; any level at which the 4f shell of Tb gains or loses an electron is missing, and so is any charge that needs one. Any check of this hybrid's levels against measurement, here or in the notes, used r²SCAN's step from the supercell's highest filled level to the valence-band top. None was repeated with the hybrid's own step, which is used here. That step is calculated in our DFT code, and is taken to be the same in VASP."}, "notes": ["An electron that might trap itself beside it wasn't sought. This Tb has no valence electron left to give once the defect's charge is 0, so at +2 the further holes are on the host's atoms. Only the nearest neighbours are listed, so longer bonds may be left out."], "caution": "Some of these results are doubtful; see the notes after them.", "values": {"host_band_gap_eV": 0.49, "stable_charges": [2, 0], "further_charges_may_be_stable": true, "transition_levels": [{"charges": "+2/0", "above_valence_band_eV": null, "below_conduction_band_eV": null}]}, "structure": {"cell": {"a": 6.122, "c": 12.458}, "sites": [["In", "8d", 0.2283, 0.25, 0.125], ["Ge", "4a", 0, 0, 0], ["Se", "4b", 0, 0, 0.5]], "relaxed_in": "r²SCAN+rVV10", "starting_structure": "a calculated one from the Alexandria database"}, "ground_state": {"method": "r²SCAN+rVV10", "program": "our DFT code", "energy_above_hull_meV_per_atom": 15, "magnetic_order": "none"}, "notes_on_the_results": {"notes": ["Charges from +2 to −2 were calculated, in a supercell of 48 atoms whose images lie 11.5 Å apart. There, at one mean-value k-point, away from Γ, VASP relaxed 18 defect structures with PBEsol, and then, with r²SCAN+rVV10, the best at each charge that the defect held. A relaxation stops, often at its first step in the second functional, once it is predicted to gain under 4 meV more in the first or 8 meV in the second, and that gain is counted. One that runs out of steps may have up to 50 meV left. The size correction (after Kumagai and Oba) uses a static permittivity of 15.5 to 17.1 by axis, from our DFT code's perturbation theory with r²SCAN. That functional gives this crystal a direct gap of only 0.24 eV, so the permittivity is a rough one, from a coarse k-mesh that avoids the points of high symmetry.", "VASP then ran HSE06 on two of the defect's structures and on the perfect cell, with the atoms held. Those are the states that were stable in r²SCAN or might become so, and the hybrid hasn't tested any other charge. The valence-band top is the perfect cell's highest level, moved by HSE06's own step from its k-point to the true top, and the gap of 0.5 eV is HSE06's by our DFT code. The step from the perfect cell's highest filled level to the valence-band top is 0.14 eV, by two HSE06 runs in our DFT code on r²SCAN+rVV10's structures: the perfect supercell at its one k-point, and the crystal's own cell on a k-mesh. Having only one k-point shifts that level, usually downwards through the exact exchange, and counting the step from it cancels that error.", "As the Fermi level rises through the gap, the defect's charge goes from +2 to 0. A charge between +2 and 0 may be stable too. No negative state was found to be stable in the gap.", "At a charge of 0, it has 2 Se at 2.77 Å and 2 Ge at 2.82 Å, where In had 2 Ge at 2.59 Å and 2 Se at 2.74 Å, and lies 0.7 Å off the site. At a charge of +2, it has 2 Se at 2.76 to 2.82 Å and 2 Ge at 2.85 to 3.06 Å, where In had 2 Ge at 2.59 Å and 2 Se at 2.74 Å, and lies 0.8 Å off the site, and one Ge atom has moved 1.0 Å away from the defect's site, and two Ge have formed a bond of 2.72 Å.", "At a charge of −2 at least one starting structure didn't settle, or rearranged the whole cell, and is left out. The 4f electrons of Tb are held in the core, so any band edge, level or trapping that they would bring is left out. That near the valence-band top, and at so high a charge, (+2/0) may not lie in the gap at all, given the error of the correction for the cell's size.", "With two or more holes, this defect may have a lower structure than the search found, since the atoms around it can then bond or move in more ways than were tried. So the values that this is likeliest to change aren't given, and the others are for the structures that were found.", "The remaining notes are on the crystal's structure and ground state.", "In r²SCAN+rVV10, a gap as narrow as this crystal's is often half the real one, or less."]}, "run_times": {"this_property": ["Our DFT code, r²SCAN single point, 2 runs (8 atoms): 6 s (36 k-points) and 12 s (200 k-points) on 4 vCPUs (AMD EPYC).", "Our DFT code, r²SCAN single point with band energies, 4 runs (8 atoms): from 7 s (75 k-points, bands at 4 k-points) to 19 s (5×5×5 k-mesh, bands at 70 k-points) on 4 vCPUs, summing to 47 s.", "Our DFT code, HSE06 single point with band energies, 2 runs (8 atoms, 75 k-points): 56 s (bands at 1 k-point) and 68 s (bands at 3 k-points) on 16 vCPUs (AMD EPYC).", "Our DFT code, r²SCAN DFPT permittivity and Born charges with their ground state (8 atoms, 32 k-points): 7.5 min on 4 vCPUs (Intel Xeon 6975P-C).", "Our DFT code, r²SCAN DFPT Γ-point phonons with their ground state (8 atoms, 32 k-points): 12 min on 4 vCPUs (Intel Xeon 6975P-C).", "pydefect, finite-size charge corrections, 18 runs: 2 to 3 s each on 4 vCPUs, summing to 42 s.", "Our DFT code, HSE06 single point of the perfect supercell for the step to the valence-band top (48 atoms, 1 k-point): 18 s on 16 vCPUs (Intel Xeon).", "Our DFT code, HSE06 single point with band edges for the step to the valence-band top (8 atoms, 100 k-points): 40 s on 16 vCPUs (Intel Xeon).", "Its runs, timed or not, include those on the perfect crystal, and the semilocal search for the defect's structures."]}}